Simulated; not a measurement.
{"formula": "K3HBrCl", "space_group": "P2_1/m", "property": "effective masses", "method": {"name": "r²SCAN+rVV10 without spin–orbit coupling or phonons, as the bare bands' conductivity masses, averaged over each edge's carriers at 300 K", "program": "The DFT code and BoltzTraP2 26.3.1", "known_error": "We have no test on bands as narrow as its holes', whose masses depend strongly on the functional, and whose real carriers often hop as small polarons, while in our tests the electrons' masses of 12 semiconductors were 8% off HSE06's."}, "notes": ["A carrier's mass is the harmonic mean over directions.", "The distance to the next band is the least at one k-point, among the states within 0.1 eV of the edge.", "Values are capped at 50 mₑ. A heavier mass is only rough, and the interpolation's noise can make it far too light.", "Coordinates of k are in the reciprocal axes of the conventional cell.", "The remaining notes are on the crystal's structure and ground state.", "The gap in r²SCAN+rVV10 is typically 20 to 30% too narrow, by our tests."], "values": {"electron_mass_mₑ": 0.93, "electron_masses_by_direction_mₑ": {"along b": 0.59, "at 4° from the normal to the ab plane": 0.93, "at 4° from a": 2.1}, "electron_density_of_states_mass_mₑ": 1.6, "effective_density_of_conduction_states_at_300_K_per_cm3": 4.9e+19, "conduction_bottom_at": "near k = (0.2, 0, −0.2)", "distance_to_the_next_conduction_band_eV": 0.7, "hole_mass_mₑ": 8.1, "hole_masses_by_direction_mₑ": {"along b": 3.1, "at 11° from the normal to the ab plane": 26, "at 11° from a": "over 50"}, "hole_density_of_states_mass_mₑ": 12, "effective_density_of_valence_states_at_300_K_per_cm3": 1e+21, "valence_top_at": "near k = (0, 0.38, 0)", "distance_to_the_next_valence_band_eV": 0.0}, "structure": {"cell": {"a": 7.483, "b": 4.34, "c": 11.081, "beta": 101.8}, "sites": [["K", "2e", 0.0417, 0.25, 0.1723], ["K", "2e", 0.2199, 0.25, 0.5183], ["K", "2e", 0.5632, 0.25, 0.1752], ["H", "2e", 0.8693, 0.25, 0.3612], ["Br", "2e", 0.6517, 0.25, 0.6824], ["Cl", "2e", 0.2369, 0.25, 0.9503]], "relaxed_in": "r²SCAN+rVV10", "starting_structure": "a calculated one from the Alexandria database"}, "ground_state": {"method": "r²SCAN+rVV10", "program": "dft", "energy_above_hull_meV_per_atom": 23, "magnetic_order": "none"}, "notes_on_the_results": {"notes": ["Holes, whose edge lies at a point near k = (0, 0.38, 0): 3.13 mₑ along b, 26.5 at 11° from the normal to the ab plane and 75 at 11° from a, with a harmonic mean of 8.09. Their density-of-states mass, with all bands and valleys, is 11.9 mₑ. At the edge's own wavevector, the next band lies 0.18 eV lower. Among the states within 0.1 eV of the edge, that vertical distance falls to zero."]}, "run_times": {"this_property": ["r²SCAN+rVV10 single point with band energies, 6 runs (12 atoms, 30 k-points): from 5 s (bands at 48 k-points) to 28 s (bands at 320 k-points) on 16 vCPUs (Intel Xeon), summing to 92 s.", "r²SCAN+rVV10 single point with band energies (12 atoms, 30 k-points, bands at 1 k-point): 7 s on 4 vCPUs (Intel Xeon).", "BoltzTraP2, band interpolation and Boltzmann transport (12 atoms, 4 bands, 636 irreducible k-points): 15 s on 4 vCPUs (Intel Xeon).", "Together these used 26 vCPU-minutes."]}}